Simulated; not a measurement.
{"formula": "TiV14W", "space_group": "Cmmm", "property": "Bader charges", "method": {"name": "r²SCAN, with Bader's analysis of the density", "program": "our DFT code", "known_error": "In our tests on over 100 crystals, our DFT code's and VASP's mean charges of an element differed by 0.01 e in the median, and by about 0.3 e at most, in perchlorates, where our DFT code's match a calculation with all the electrons."}, "notes": ["Sites are numbered by element in the order of the structure's list, and are given only where an element's atoms differ by 0.05 e or more.", "A Bader charge is not an oxidation state: in a salt it's usually smaller, and in an alloy it also counts how the atoms share the space.", "Our own script averages the atoms' charges, and gives any maximum of the density on a bond between two like atoms of a non-metal or metalloid to those atoms.", "Electrons between the atoms, as in an electride, count as an atom's unless the density has a maximum there.", "The values leave out spin–orbit coupling.", "The remaining notes are on the crystal's structure and ground state.", "r²SCAN can give a metal moments that are too large, or that the real one lacks, and can choose the wrong order."], "caution": "The crystal's structure or ground state is in some doubt; see the notes after the results.", "structure": {"cell": {"a": 6.03, "b": 8.594, "c": 8.465}, "sites": [["Ti", "2a", 0, 0, 0], ["V", "2c", 0.5, 0, 0.5], ["V", "2d", 0, 0, 0.5], ["V", "4e", 0.25, 0.25, 0], ["V", "4f", 0.25, 0.25, 0.5], ["V", "8n", 0, 0.2457, 0.2552], ["V", "8o", 0.2552, 0, 0.2603], ["W", "2b", 0.5, 0, 0]], "relaxed_in": "r²SCAN", "starting_structure": "a calculated one from the Alexandria database"}, "values": {"mean_charges_e": {"Ti": 0.92, "V": 0.05, "W": -1.6}, "charges_of_unlike_sites_e": {"V1": -0.02, "V2": 0.02, "V3": 0.12, "V4": 0.02, "V5": 0.03, "V6": 0.07}, "mean_basin_volumes_Å3": {"Ti": 11.0, "V": 13.3, "W": 22.2}}, "ground_state": {"method": "r²SCAN", "program": "our DFT code", "energy_above_hull_meV_per_atom": 27, "magnetic_order": "ferrimagnetic", "kind_of_order_is_decided_in_this_method": false}, "notes_on_the_results": {"notes": ["The remaining notes are on the crystal's structure and ground state.", "The magnetic order is undecided, since the lowest states are too close to rank with confidence."]}, "run_times": {"this_property": ["Our DFT code, r²SCAN single point with Bader charges (16 atoms, 968 k-points, spin-polarised): 4.5 min on 16 vCPUs (AMD EPYC)."]}}